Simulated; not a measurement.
{"formula": "LuP5O14", "space_group": "C2/c", "property": "refractive index and optical absorption", "method": {"name": "r²SCAN by independent particles, moved to HSE06's gap, without excitons, local fields, phonons or spin–orbit coupling", "program": "dft", "known_error": "In our tests on 54 crystals with direct gaps over 1.2 eV, it missed the refractive index measured below the gap by 3% on average, while Abbe numbers were about a quarter too high, and absorption near the edge was often only half the measured."}, "notes": ["r²SCAN puts lutetium's filled 4f level too high, so it may form the valence top here or mix into it, where a real crystal's doesn't.", "The onsets share the error of HSE06's gap. In our tests on 19 crystals other than halides to which it gave over 6 eV, HSE06 missed the measured gap, mostly an edge of absorption, by 0.65 eV on average, and was usually too narrow.", "The remaining notes are on the crystal's structure and ground state.", "The gap in r²SCAN is typically 20 to 30% too narrow, by our tests."], "caution": "The crystal's structure or ground state is in some doubt; see the notes after the results.", "structure": {"cell": {"a": 12.843, "b": 12.714, "c": 12.36, "beta": 91.34}, "sites": [["Lu", "4e", 0, 0.0188, 0.25], ["Lu", "4e", 0, 0.4684, 0.25], ["P", "8f", 0.0242, 0.3506, 0.5343], ["P", "8f", 0.1446, 0.0345, 0.9991], ["P", "8f", 0.1496, 0.1684, 0.603], ["P", "8f", 0.1745, 0.2474, 0.2609], ["P", "8f", 0.1831, 0.3645, 0.8903], ["O", "8f", 0.0246, 0.401, 0.4274], ["O", "8f", 0.06, 0.4049, 0.6347], ["O", "8f", 0.0766, 0.0657, 0.0888], ["O", "8f", 0.0863, 0.2412, 0.5228], ["O", "8f", 0.0905, 0.1281, 0.6938], ["O", "8f", 0.0916, 0.3026, 0.943], ["O", "8f", 0.1098, 0.0397, 0.8854], ["O", "8f", 0.1133, 0.1531, 0.2862], ["O", "8f", 0.1245, 0.348, 0.2314], ["O", "8f", 0.1535, 0.4539, 0.8216], ["O", "8f", 0.1928, 0.0824, 0.5251], ["O", "8f", 0.244, 0.2742, 0.8346], ["O", "8f", 0.2466, 0.2366, 0.6355], ["O", "8f", 0.2499, 0.3967, 0.9932]], "relaxed_in": "r²SCAN", "starting_structure": "a measured one from the Crystallography Open Database"}, "values": {"refractive_index_at_long_wavelengths": 1.61, "electronic_permittivity": 2.58, "refractive_index_at_589_nm": 1.62, "refractive_index_at_589_nm_by_polarisation": {"perpendicular to the bc plane": 1.6, "along b": 1.62, "along c": 1.63}, "birefringence_at_long_wavelengths": 0.028, "birefringence_at_589_nm": 0.029, "abbe_number": 81, "onset_of_direct_absorption_at_1_per_μm_eV": 8.34, "onset_above_band_gap_eV": 0.87, "onset_of_direct_absorption_at_10_per_μm_eV": 8.93, "direct_absorption_at_589_nm_per_μm": 0, "efficiency_of_an_ideal_solar_cell_0.5_μm_thick_by_direct_absorption_percent": 0.0}, "ground_state": {"method": "r²SCAN", "program": "dft", "energy_above_hull_meV_per_atom": 0, "magnetic_order": "none"}, "notes_on_the_results": {"notes": ["Every transition is moved up by 1.22 eV, which makes the least direct gap 7.55 eV, as in HSE06. The band gap in HSE06 is 7.47 eV, and without phonons nothing is absorbed between the two.", "The transition across r²SCAN's least direct gap, at Γ, is forbidden or nearly so: its Kane energy 2|p|²/m is under 0.01 eV. The first transition at that point whose mean Kane energy is 1 eV or more lies 0.89 eV higher.", "Direct absorption that is under 1 per μm, but can still matter in a thick piece, begins at the least direct gap of 7.55 eV.", "Some polarisation reaches 1 per μm at 8.30 eV, and at 8.44 eV all of them do, a spread of 0.14 eV. The first polarisation lies along b and the last at 35° from a, 90° apart.", "Up to 15 eV, the mean ε₂, smoothed by 0.1 eV, has a peak of 3.2 at 11.1 eV.", "The remaining notes are on the crystal's structure and ground state.", "Learned potentials relaxed some other structures of this formula and put them higher, and DFT didn't calculate them, so one may still be lower."]}, "run_times": {"this_property": ["HSE06 single point with band energies (80 atoms, 9 k-points, bands at 5 k-points): 47 s on 32 vCPUs (AMD EPYC).", "r²SCAN single point with independent-particle optics (80 atoms, 18 k-points, 525 bands, k·p interpolation between the k-points): 78 s on 16 vCPUs (AMD EPYC).", "r²SCAN single point with independent-particle optics (80 atoms, 18 k-points, 1 k-point for the optics, 175 empty bands): 82 s on 16 vCPUs (Intel Xeon).", "Together these used 68 vCPU-minutes."]}}